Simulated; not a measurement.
{"material": "PdSi on GaP(001)", "family": "semiconductors under one contact", "design": {"semiconductor": "GaP", "face": "(001)", "contact": "PdSi"}, "name": "PdSi on GaP(001)", "semiconductor": "GaP", "semiconductor_face": "(001)", "contact": "PdSi", "contact_structure": "MnP type", "contact_space_group": "Pnma", "spin": "none, so any magnetic order is left out", "terminating_element": null, "segregated_element": null, "method": "Periodic cells of alternating semiconductor and contact, each with two interfaces and its own orientation of the contact, which takes the strain. The learned potential PET-MAD chose each cell's endings and arrangement. Our DFT code then relaxed all but the semiconductor's middle in r²SCAN (PAW, 480 eV). A barrier joins r²SCAN's Fermi level to the bulk's HSE06 band edges through the electrostatic potential in that middle, with spin–orbit coupling in the valence edge. It and the interface energy are means of the cell's two interfaces. The interface energy is against the bulk semiconductor and the strained contact, whose strain energy is the learned potential's, at the chemical potentials given, which are in the middle of any range that is left free, and against the pure element for any added atoms. That with no reservoir has each cell at the potentials that favour it least, of those that the two crystals allow. A relaxation has settled once its forces are under 0.12 eV/Å and the next step promises under 0.03 eV, or once they are under 0.35 eV/Å and two steps have gained under 0.03 eV.", "check_against_measurements": {"summary": "The calculated electron barriers were compared with 84 published values, for cleanly laid metals and a few silicides on 16 semiconductors, and their difference between two semiconductors under one contact was 0.42 eV off (root mean square), or 0.38 eV without two partly finished cases. Diamond, SiC, GaN and ZnO were then set aside, as their barriers had been 0.6 to 1.2 eV off in separate checks of changing the contact, and on the other eleven it was 0.30 eV off, against 0.58 eV for predicting none, with barriers that were 0.16 eV too low on average, and nearly 0.4 eV on ZnS, ZnTe and CdTe. The difference between two contacts on one III–V crystal was worse than predicting none, and so was that between two nitrides or other such compounds on Si or Ge. On Ge, counting a later comparison, six of the seven contacts that were calculated under 0.35 eV measure 0.49 to 0.60. The ordered alloys, InAs, GaSb, AlSb, AlP, BP, BAs, BeTe, CdSe, the polar faces of CdS, compound contacts on any of these but Si and Ge, hole barriers, interface energies and the effect of changing the face are unchecked.", "properties": {"electron barrier": {"bar": "missed, with an error in a change of 0.42 eV, against a bar of 0.40 and 1.50 for predicting no change, once two partly finished cases are counted", "least_change_taken_as_resolved": "0.45 eV"}}, "failed": {"a barrier's change between two contacts on one III–V crystal": "an error in a change of 0.22 eV, against a bar of 0.40 and 0.17 for predicting no change", "a barrier's change between two nitrides or other such compounds on Si or Ge": "an error in a change of 0.36 eV, against a bar of 0.40 and 0.26 for predicting no change"}}, "notes": ["every interface is clean and at 0 K; the search lets the outer 3 to 4 Å of each crystal mix, which for a reactive metal can take up most or all of the contact, as that may be only 11 Å thick", "the search is short and can miss the lowest arrangement, and the barriers have no image lowering or band bending", "the k-mesh is shifted to leave out the zone's centre, so states at a band's very edge aren't sampled; a negative barrier means that the Fermi level lies in the band, and its size is rough", "VASP supplied the band edges' small steps from the k-mesh to the true extrema, and the spin–orbit shift"], "electron_barrier_eV": 1.38, "hole_barrier_eV": 0.86, "hse06_band_gap_eV": 2.23, "interface_energy_J_per_m2": 0.95, "interface_energy_with_no_reservoir_J_per_m2": 1.56, "values_are": "means over the cells", "cells_without_a_result": 0, "barrier_standard_error_eV": 0.1, "barrier_standard_error_is": "from the 0.14 eV by which such a contact's cells usually scatter", "chemical_potentials_against_the_elements_eV": {"Ga": -0.53, "P": -0.53, "Pd": -0.51, "Si": -0.51}, "cells": [{"contact_face": "(001)", "contact_strains_percent": [-2.4, -5.3], "area_angstrom2": 89.1, "formula": "Ga54P48Pd61Si50", "electron_barrier_eV": 1.34, "hole_barrier_eV": 0.89, "interface_energy_J_per_m2": 0.96, "rough_electron_barriers_at_the_semiconductors_upper_and_lower_faces_from_the_field_in_its_middle_eV": [1.4, 1.28], "k_mesh": [6, 2, 1], "largest_force_eV_per_angstrom": 0.052, "relaxation_settled": true, "thickest_mixed_layer_angstrom": 0.6, "contact_atoms": 111, "contact_atoms_over_3.6_angstrom_from_the_semiconductors": 80, "structure_from_the_learned_potential": {"lattice_angstrom": [[3.854, 3.854, 0.0], [-11.561, 11.561, 0.0], [-3.204, -0.772, 41.147]], "species": ["Pd", "Pd", "Pd", "Pd", "Pd", "Si", "Si", "Si", "Si", "Si", "Si", "Si", "Si", "Si", "Si", "Pd", "Pd", "Pd", "Pd", "Pd", "Pd", "Pd", "Pd", "Pd", "Pd", "Ga", "Ga", "Ga", "Pd", "Ga", "Ga", "Ga", "P", "P", "P", "P", "P", "P", "Ga", "Ga", "Ga", "Ga", "Ga", "Ga", "P", "P", "P", "P", "P", "P", "Ga", "Ga", "Ga", "Ga", "Ga", "Ga", "P", "P", "P", "P", "P", "P", "Ga", "Ga", "Ga", "Ga", "Ga", "Ga", "P", "P", "P", "P", "P", "P", "Ga", "Ga", "Ga", "Ga", "Ga", "Ga", "P", "P", "P", "P", "P", "P", "Ga", "Ga", "Ga", "Ga", "Ga", "Ga", "P", "P", "P", "P", "P", "P", "Ga", "Ga", "Ga", "Ga", "Ga", "Ga", "P", "P", "P", "P", "P", "P", "Ga", "Ga", "Ga", "Ga", "Ga", "Ga", "P", "P", "P", "P", "P", "P", "Ga", "Ga", "Ga", "Ga", "Ga", "Ga", "Pd", "Pd", "Pd", "Pd", "Pd", "Pd", "Pd", "Pd", "Pd", "Pd", "Si", "Si", "Si", "Si", "Si", "Si", "Si", "Si", "Si", "Si", "Pd", "Pd", "Pd", "Pd", "Pd", "Pd", "Pd", "Pd", "Pd", "Pd", "Si", "Si", "Si", "Si", "Si", "Si", "Si", "Si", "Si", "Si", "Pd", "Pd", "Pd", "Pd", "Pd", "Pd", "Pd", "Pd", "Pd", "Pd", "Si", "Si", "Si", "Si", "Si", "Si", "Si", "Si", "Si", "Si", "Pd", "Pd", "Pd", "Pd", "Pd", "Pd", "Pd", "Pd", "Pd", "Pd", "Si", "Si", "Si", "Si", "Si", "Si", "Si", "Si", "Si", "Si", "Pd", "Pd", "Pd", "Pd", "Pd"], "cartesian_positions_angstrom": [[-5.852, 7.734, -16.181], [-10.44, 12.352, -16.179], [-3.535, 5.426, -16.061], [-1.235, 3.159, -16.187], [-8.229, 10.143, -16.117], [2.588, 4.643, -15.384], [-2.119, 9.213, -15.256], [0.228, 6.875, -15.197], [-6.71, 13.834, -15.248], [-4.409, 11.561, -15.263], [-4.628, 9.02, -14.479], [-9.228, 13.633, -14.527], [-2.392, 6.587, -14.236], [0.08, 4.397, -14.486], [-6.956, 11.336, -14.368], [-4.772, 6.748, -13.722], [0.015, 2.059, -13.788], [-6.978, 8.99, -13.796], [-2.205, 4.197, -13.717], [-9.364, 11.369, -13.657], [2.03, 3.927, -13.15], [-2.747, 8.574, -12.972], [-0.444, 6.239, -12.916], [-7.406, 13.27, -12.974], [-5.024, 10.844, -13.037], [-4.078, 4.745, -12.134], [-11.154, 11.686, -11.753], [-4.512, 7.636, -11.316], [-1.87, 2.323, -11.577], [0.175, 3.75, -11.502], [-6.978, 7.825, -11.54], [-8.169, 11.402, -11.451], [-3.841, 9.696, -10.373], [-0.111, 5.788, -10.379], [-7.65, 13.481, -10.33], [-3.88, 5.781, -10.07], [0.056, 1.792, -10.138], [-7.685, 9.599, -10.134], [-2.009, 1.92, -8.89], [-1.988, 9.59, -8.834], [-1.914, 5.789, -8.842], [-9.531, 13.517, -8.856], [-5.792, 13.437, -8.845], [-5.731, 9.712, -8.848], [-1.918, 3.836, -7.515], [-5.782, 7.723, -7.53], [-9.625, 11.557, -7.52], [1.922, 3.865, -7.504], [-1.944, 7.692, -7.46], [-5.768, 11.573, -7.439], [-7.678, 7.721, -6.121], [-7.718, 11.553, -6.12], [0.008, 7.714, -6.133], [-3.874, 7.699, -6.126], [0.008, 0.014, -6.14], [-0.004, 3.843, -6.133], [-7.708, 9.634, -4.769], [-7.708, 13.488, -4.769], [-3.854, 5.781, -4.769], [-3.854, 9.634, -4.769], [0.0, 1.927, -4.769], [0.0, 5.781, -4.769], [-5.781, 5.781, -3.406], [-5.781, 9.634, -3.406], [1.927, 5.781, -3.406], [-1.927, 5.781, -3.406], [-9.634, 9.634, -3.406], [1.927, 1.927, -3.406], [-5.781, 7.708, -2.044], [-5.781, 11.561, -2.044], [-1.927, 3.854, -2.044], [-1.927, 7.708, -2.044], [-9.634, 11.561, -2.044], [1.927, 3.854, -2.044], [0.0, 7.708, -0.681], [-3.854, 7.708, -0.681], [0.0, 0.0, -0.681], [0.0, 3.854, -0.681], [-3.854, 11.561, -0.681], [-7.708, 11.561, -0.681], [-3.854, 5.781, 0.681], [-3.854, 9.634, 0.681], [0.0, 1.927, 0.681], [0.0, 5.781, 0.681], [-7.708, 9.634, 0.681], [-7.708, 13.488, 0.681], [1.927, 5.781, 2.044], [-1.927, 5.781, 2.044], [-9.634, 9.634, 2.044], [1.927, 1.927, 2.044], [-5.781, 5.781, 2.044], [-5.781, 9.634, 2.044], [-1.927, 3.854, 3.406], [-1.927, 7.708, 3.406], [-9.634, 11.561, 3.406], [1.927, 3.854, 3.406], [-5.781, 7.708, 3.406], [-5.781, 11.561, 3.406], [0.0, 0.0, 4.769], [0.0, 3.854, 4.769], [-3.854, 11.561, 4.769], [-7.708, 11.561, 4.769], [0.0, 7.708, 4.769], [-3.854, 7.708, 4.769], [-0.019, 1.933, 6.132], [0.047, 5.776, 6.158], [-7.734, 9.628, 6.097], [-7.722, 13.482, 6.161], [-3.811, 5.786, 6.104], [-3.882, 9.636, 6.145], [-5.738, 5.821, 7.425], [-5.861, 9.6, 7.484], [-9.607, 9.635, 7.492], [-9.686, 13.463, 7.504], [-1.896, 5.693, 7.498], [-1.882, 2.011, 7.583], [-1.923, 7.706, 8.647], [1.948, 3.851, 8.835], [-5.752, 11.528, 8.811], [-9.69, 11.528, 8.931], [-5.875, 7.663, 8.96], [-1.927, 3.904, 9.043], [-3.799, 8.294, 9.838], [-7.62, 12.059, 10.03], [-3.946, 10.747, 10.19], [0.099, 4.206, 10.249], [-7.919, 14.986, 10.37], [-0.945, 7.946, 10.731], [-2.431, 4.227, 11.463], [-4.812, 6.625, 11.528], [-9.518, 11.276, 11.54], [-7.089, 8.884, 11.625], [-0.262, 1.914, 11.658], [-0.356, 5.984, 12.191], [-7.624, 13.224, 12.243], [-3.019, 8.688, 12.253], [1.676, 3.858, 12.358], [-5.252, 10.853, 12.374], [-2.762, 6.274, 12.686], [-7.599, 10.82, 12.945], [-9.936, 13.115, 13.033], [-5.268, 8.493, 13.05], [-0.648, 3.771, 13.111], [-3.137, 3.648, 13.733], [-5.446, 5.977, 13.798], [-10.097, 10.589, 13.808], [-7.817, 8.275, 13.846], [-0.909, 1.293, 13.927], [-1.664, 7.379, 14.562], [-8.618, 14.308, 14.723], [-6.406, 12.104, 14.678], [-3.975, 9.715, 14.738], [0.572, 5.136, 14.756], [-8.264, 10.117, 15.402], [-10.567, 12.408, 15.439], [-1.358, 3.208, 15.467], [-3.609, 5.468, 15.335], [-5.942, 7.825, 15.412], [-8.174, 12.503, 16.291], [1.074, 3.262, 16.249], [-1.274, 5.621, 16.263], [-3.496, 7.842, 16.201], [-5.862, 10.228, 16.223], [-5.678, 12.67, 17.041], [-7.997, 14.995, 17.077], [1.232, 5.765, 17.086], [-1.064, 8.072, 16.989], [-3.356, 10.384, 17.046], [-9.438, 11.202, 17.868], [-0.21, 1.988, 17.858], [-2.555, 4.33, 17.864], [-4.803, 6.59, 17.816], [-7.142, 8.932, 17.843], [-7.513, 13.138, 18.65], [1.718, 3.915, 18.643], [-0.612, 6.245, 18.65], [-2.903, 8.539, 18.619], [-5.191, 10.832, 18.639], [-7.6, 10.737, 19.466], [-9.927, 13.061, 19.434], [-0.698, 3.837, 19.44], [-3.01, 6.15, 19.465], [-5.299, 8.432, 19.439], [-10.077, 10.573, 20.251], [-0.839, 1.346, 20.251], [-3.174, 3.676, 20.266], [-5.477, 5.984, 20.226], [-7.762, 8.266, 20.262], [-6.312, 12.022, 21.065], [-8.631, 14.348, 21.039], [0.602, 5.117, 21.054], [-1.728, 7.448, 21.063], [-4.01, 9.717, 21.069], [-8.26, 10.111, 21.858], [-10.54, 12.413, 21.823], [-1.32, 3.187, 21.834], [-3.662, 5.527, 21.851], [-5.926, 7.782, 21.873], [-8.159, 12.507, 22.658], [1.087, 3.267, 22.615], [-1.242, 5.596, 22.629], [-3.557, 7.892, 22.708], [-5.857, 10.182, 22.652], [-5.715, 12.688, 23.474], [-7.975, 14.989, 23.404], [1.27, 5.754, 23.451], [-1.089, 8.085, 23.454], [-3.337, 10.347, 23.486], [-9.441, 11.226, 24.301], [-0.17, 1.962, 24.236], [-2.532, 4.329, 24.248], [-4.81, 6.581, 24.367], [-7.17, 8.933, 24.287]]}, "structure_relaxed_in_r2scan": {"lattice_angstrom": [[3.854, 3.854, 0.0], [-11.561, 11.561, 0.0], [-3.208, -0.775, 41.224]], "species": ["Pd", "Pd", "Pd", "Pd", "Pd", "Si", "Si", "Si", "Si", "Si", "Si", "Si", "Si", "Si", "Si", "Pd", "Pd", "Pd", "Pd", "Pd", "Pd", "Pd", "Pd", "Pd", "Pd", "Ga", "Ga", "Ga", "Pd", "Ga", "Ga", "Ga", "P", "P", "P", "P", "P", "P", "Ga", "Ga", "Ga", "Ga", "Ga", "Ga", "P", "P", "P", "P", "P", "P", "Ga", "Ga", "Ga", "Ga", "Ga", "Ga", "P", "P", "P", "P", "P", "P", "Ga", "Ga", "Ga", "Ga", "Ga", "Ga", "P", "P", "P", "P", "P", "P", "Ga", "Ga", "Ga", "Ga", "Ga", "Ga", "P", "P", "P", "P", "P", "P", "Ga", "Ga", "Ga", "Ga", "Ga", "Ga", "P", "P", "P", "P", "P", "P", "Ga", "Ga", "Ga", "Ga", "Ga", "Ga", "P", "P", "P", "P", "P", "P", "Ga", "Ga", "Ga", "Ga", "Ga", "Ga", "P", "P", "P", "P", "P", "P", "Ga", "Ga", "Ga", "Ga", "Ga", "Ga", "Pd", "Pd", "Pd", "Pd", "Pd", "Pd", "Pd", "Pd", "Pd", "Pd", "Si", "Si", "Si", "Si", "Si", "Si", "Si", "Si", "Si", "Si", "Pd", "Pd", "Pd", "Pd", "Pd", "Pd", "Pd", "Pd", "Pd", "Pd", "Si", "Si", "Si", "Si", "Si", "Si", "Si", "Si", "Si", "Si", "Pd", "Pd", "Pd", "Pd", "Pd", "Pd", "Pd", "Pd", "Pd", "Pd", "Si", "Si", "Si", "Si", "Si", "Si", "Si", "Si", "Si", "Si", "Pd", "Pd", "Pd", "Pd", "Pd", "Pd", "Pd", "Pd", "Pd", "Pd", "Si", "Si", "Si", "Si", "Si", "Si", "Si", "Si", "Si", "Si", "Pd", "Pd", "Pd", "Pd", "Pd"], "cartesian_positions_angstrom": [[-5.837, 7.74, -16.219], [-10.455, 12.364, -16.222], [-3.533, 5.448, -16.11], [-1.227, 3.153, -16.268], [-8.223, 10.161, -16.14], [2.568, 4.664, -15.429], [-2.112, 9.23, -15.273], [0.222, 6.88, -15.215], [-6.699, 13.818, -15.221], [-4.397, 11.574, -15.272], [-4.588, 9.026, -14.482], [-9.254, 13.651, -14.527], [-2.463, 6.46, -14.148], [0.081, 4.383, -14.537], [-6.998, 11.306, -14.312], [-4.8, 6.767, -13.71], [0.004, 2.074, -13.809], [-6.927, 8.973, -13.843], [-2.185, 4.118, -13.738], [-9.4, 11.395, -13.681], [2.034, 3.957, -13.164], [-2.689, 8.511, -13.006], [-0.422, 6.169, -12.934], [-7.43, 13.283, -12.956], [-5.025, 10.874, -13.05], [-4.083, 4.676, -12.142], [-11.22, 11.649, -11.712], [-4.466, 7.656, -11.329], [-1.855, 2.37, -11.55], [0.2, 3.782, -11.492], [-6.991, 7.88, -11.561], [-8.319, 11.442, -11.413], [-3.865, 9.732, -10.357], [-0.1, 5.798, -10.356], [-7.634, 13.471, -10.292], [-3.875, 5.771, -10.104], [0.066, 1.805, -10.148], [-7.691, 9.629, -10.138], [-1.995, 1.928, -8.894], [-1.993, 9.586, -8.861], [-1.918, 5.772, -8.85], [-9.533, 13.526, -8.85], [-5.771, 13.423, -8.833], [-5.739, 9.722, -8.853], [-1.919, 3.837, -7.507], [-5.78, 7.719, -7.54], [-9.624, 11.558, -7.522], [1.924, 3.873, -7.497], [-1.946, 7.687, -7.474], [-5.765, 11.567, -7.423], [-7.669, 7.716, -6.122], [-7.72, 11.555, -6.12], [0.0, 7.711, -6.136], [-3.876, 7.698, -6.133], [0.014, 0.014, -6.141], [-0.005, 3.843, -6.131], [-7.708, 9.634, -4.769], [-7.708, 13.488, -4.769], [-3.854, 5.781, -4.769], [-3.854, 9.634, -4.769], [0.0, 1.927, -4.769], [0.0, 5.781, -4.769], [-5.781, 5.781, -3.406], [-5.781, 9.634, -3.406], [1.927, 5.781, -3.406], [-1.927, 5.781, -3.406], [-9.634, 9.634, -3.406], [1.927, 1.927, -3.406], [-5.781, 7.708, -2.044], [-5.781, 11.561, -2.044], [-1.927, 3.854, -2.044], [-1.927, 7.708, -2.044], [-9.634, 11.561, -2.044], [1.927, 3.854, -2.044], [0.0, 7.708, -0.681], [-3.854, 7.708, -0.681], [0.0, 0.0, -0.681], [0.0, 3.854, -0.681], [-3.854, 11.561, -0.681], [-7.708, 11.561, -0.681], [-3.854, 5.781, 0.681], [-3.854, 9.634, 0.681], [0.0, 1.927, 0.681], [0.0, 5.781, 0.681], [-7.708, 9.634, 0.681], [-7.708, 13.488, 0.681], [1.927, 5.781, 2.044], [-1.927, 5.781, 2.044], [-9.634, 9.634, 2.044], [1.927, 1.927, 2.044], [-5.781, 5.781, 2.044], [-5.781, 9.634, 2.044], [-1.927, 3.854, 3.406], [-1.927, 7.708, 3.406], [-9.634, 11.561, 3.406], [1.927, 3.854, 3.406], [-5.781, 7.708, 3.406], [-5.781, 11.561, 3.406], [0.0, 0.0, 4.769], [0.0, 3.854, 4.769], [-3.854, 11.561, 4.769], [-7.708, 11.561, 4.769], [0.0, 7.708, 4.769], [-3.854, 7.708, 4.769], [-0.022, 1.93, 6.123], [0.037, 5.774, 6.146], [-7.731, 9.63, 6.081], [-7.719, 13.484, 6.153], [-3.813, 5.789, 6.111], [-3.88, 9.636, 6.146], [-5.744, 5.827, 7.441], [-5.868, 9.608, 7.478], [-9.6, 9.636, 7.477], [-9.686, 13.468, 7.492], [-1.892, 5.703, 7.504], [-1.897, 2.006, 7.561], [-1.919, 7.711, 8.68], [1.939, 3.856, 8.805], [-5.787, 11.545, 8.789], [-9.69, 11.522, 8.896], [-5.92, 7.694, 8.934], [-1.939, 3.889, 8.998], [-3.832, 8.25, 9.845], [-7.651, 12.174, 9.996], [-4.022, 10.779, 10.182], [0.092, 4.058, 10.231], [-7.908, 15.071, 10.339], [-0.863, 8.002, 10.725], [-2.352, 4.262, 11.453], [-4.721, 6.572, 11.577], [-9.539, 11.299, 11.513], [-7.112, 8.892, 11.624], [-0.243, 1.882, 11.691], [-0.217, 5.969, 12.133], [-7.642, 13.243, 12.257], [-3.05, 8.771, 12.217], [1.685, 3.852, 12.396], [-5.22, 10.802, 12.413], [-2.54, 6.44, 12.491], [-7.568, 10.849, 12.889], [-9.929, 13.122, 13.056], [-5.274, 8.453, 13.053], [-0.636, 3.784, 13.104], [-3.138, 3.665, 13.714], [-5.467, 5.966, 13.816], [-10.076, 10.562, 13.771], [-7.818, 8.268, 13.85], [-0.924, 1.304, 13.967], [-1.691, 7.372, 14.603], [-8.618, 14.309, 14.778], [-6.4, 12.078, 14.698], [-3.99, 9.711, 14.778], [0.58, 5.129, 14.792], [-8.298, 10.13, 15.399], [-10.524, 12.349, 15.441], [-1.405, 3.252, 15.48], [-3.642, 5.439, 15.352], [-5.948, 7.809, 15.443], [-8.17, 12.482, 16.316], [1.042, 3.229, 16.235], [-1.308, 5.618, 16.263], [-3.525, 7.812, 16.202], [-5.889, 10.2, 16.223], [-5.67, 12.676, 17.065], [-7.976, 14.998, 17.11], [1.253, 5.79, 17.089], [-1.067, 8.069, 17.037], [-3.341, 10.404, 17.062], [-9.429, 11.192, 17.929], [-0.194, 1.974, 17.863], [-2.571, 4.343, 17.912], [-4.796, 6.58, 17.872], [-7.158, 8.95, 17.88], [-7.516, 13.137, 18.683], [1.701, 3.936, 18.635], [-0.572, 6.199, 18.67], [-2.946, 8.578, 18.641], [-5.172, 10.816, 18.649], [-7.577, 10.758, 19.5], [-9.91, 13.082, 19.45], [-0.688, 3.824, 19.459], [-2.979, 6.182, 19.472], [-5.302, 8.443, 19.463], [-10.111, 10.536, 20.303], [-0.843, 1.341, 20.274], [-3.195, 3.645, 20.3], [-5.509, 5.956, 20.272], [-7.783, 8.267, 20.308], [-6.29, 11.99, 21.127], [-8.667, 14.378, 21.08], [0.622, 5.074, 21.114], [-1.723, 7.434, 21.093], [-4.053, 9.743, 21.13], [-8.294, 10.133, 21.897], [-10.529, 12.395, 21.842], [-1.342, 3.186, 21.863], [-3.669, 5.523, 21.848], [-5.926, 7.765, 21.895], [-8.174, 12.509, 22.702], [1.061, 3.231, 22.668], [-1.25, 5.573, 22.65], [-3.573, 7.882, 22.734], [-5.884, 10.158, 22.711], [-5.701, 12.712, 23.554], [-7.968, 14.998, 23.452], [1.302, 5.778, 23.51], [-1.095, 8.111, 23.492], [-3.319, 10.373, 23.546], [-9.45, 11.252, 24.387], [-0.139, 1.93, 24.307], [-2.578, 4.376, 24.278], [-4.795, 6.595, 24.424], [-7.17, 8.944, 24.334]]}}, {"contact_face": "(001)", "contact_strains_percent": [5.3, -2.4], "area_angstrom2": 59.4, "formula": "Ga38P36Pd30Si26", "electron_barrier_eV": 1.42, "hole_barrier_eV": 0.82, "interface_energy_J_per_m2": 0.94, "k_mesh": [6, 4, 1], "largest_force_eV_per_angstrom": 0.075, "relaxation_settled": true, "thickest_mixed_layer_angstrom": 0.0, "contact_atoms": 56, "contact_atoms_over_3.6_angstrom_from_the_semiconductors": 35, "structure_from_the_learned_potential": {"lattice_angstrom": [[3.854, 3.854, 0.0], [-7.707, 7.707, 0.0], [-5.078, 1.197, 39.62]], "species": ["Si", "Si", "Si", "Si", "Si", "Si", "Pd", "Pd", "Pd", "Pd", "Pd", "Pd", "Si", "Ga", "Si", "Ga", "P", "P", "P", "P", "Ga", "Ga", "Ga", "Ga", "P", "P", "P", "P", "Ga", "Ga", "Ga", "Ga", "P", "P", "P", "P", "Ga", "Ga", "Ga", "Ga", "P", "P", "P", "P", "Ga", "Ga", "Ga", "Ga", "P", "P", "P", "P", "Ga", "Ga", "Ga", "Ga", "P", "P", "P", "P", "Ga", "Ga", "Ga", "Ga", "P", "P", "P", "P", "Ga", "Ga", "Ga", "Ga", "P", "P", "P", "P", "Ga", "Ga", "Ga", "Ga", "P", "P", "P", "P", "Ga", "Ga", "Ga", "Ga", "Pd", "Pd", "Pd", "Pd", "Pd", "Pd", "Si", "Si", "Si", "Si", "Si", "Si", "Pd", "Pd", "Pd", "Pd", "Pd", "Pd", "Si", "Si", "Si", "Si", "Si", "Si", "Pd", "Pd", "Pd", "Pd", "Pd", "Pd", "Si", "Si", "Si", "Si", "Si", "Si", "Pd", "Pd", "Pd", "Pd", "Pd", "Pd"], "cartesian_positions_angstrom": [[3.123, 4.431, -15.098], [-2.096, 9.47, -15.126], [0.518, 6.899, -15.014], [0.432, 4.301, -14.107], [-4.763, 9.328, -14.076], [-2.171, 6.733, -14.058], [-4.592, 6.858, -13.636], [0.506, 1.865, -13.501], [-1.995, 4.322, -13.445], [2.506, 3.678, -12.922], [-2.672, 8.758, -12.84], [-0.209, 6.385, -12.74], [-4.038, 4.895, -12.218], [-0.28, 3.716, -11.58], [-7.101, 7.869, -11.497], [-4.644, 7.778, -11.282], [-0.016, 5.732, -10.358], [-3.787, 9.784, -10.287], [0.008, 1.878, -10.122], [-3.874, 5.839, -10.162], [1.836, 5.742, -8.887], [-1.867, 5.768, -8.92], [1.967, 2.024, -8.816], [-1.934, 9.569, -8.814], [-1.942, 3.841, -7.535], [-5.756, 7.721, -7.525], [-1.929, 7.656, -7.482], [1.926, 3.891, -7.438], [3.885, 3.868, -6.127], [-0.032, 3.848, -6.129], [-3.844, 3.855, -6.136], [-3.853, 7.701, -6.125], [0.0, 1.927, -4.769], [0.0, 5.781, -4.769], [-3.854, 5.781, -4.769], [-3.854, 9.634, -4.769], [-1.927, 9.634, -3.406], [1.927, 1.927, -3.406], [-1.927, 1.927, -3.406], [-1.927, 5.781, -3.406], [-5.781, 7.708, -2.044], [1.927, 3.854, -2.044], [-1.927, 3.854, -2.044], [-1.927, 7.708, -2.044], [-3.854, 3.854, -0.681], [-3.854, 7.708, -0.681], [3.854, 3.854, -0.681], [0.0, 3.854, -0.681], [-3.854, 5.781, 0.681], [-3.854, 9.634, 0.681], [0.0, 1.927, 0.681], [0.0, 5.781, 0.681], [-1.927, 1.927, 2.044], [-1.927, 5.781, 2.044], [-5.781, 5.781, 2.044], [-5.781, 9.634, 2.044], [-1.927, 3.854, 3.406], [-1.927, 7.708, 3.406], [-5.781, 7.708, 3.406], [1.927, 3.854, 3.406], [3.854, 3.854, 4.769], [0.0, 3.854, 4.769], [0.0, 7.708, 4.769], [-3.854, 7.708, 4.769], [0.002, 1.926, 6.122], [0.013, 5.78, 6.136], [-3.862, 5.778, 6.124], [-3.864, 9.636, 6.131], [-1.93, 5.762, 7.477], [-5.788, 5.808, 7.494], [-5.794, 9.628, 7.502], [-1.904, 1.932, 7.505], [-1.97, 7.702, 8.794], [1.956, 3.849, 8.864], [-1.882, 3.85, 8.877], [-5.825, 7.725, 8.888], [-0.047, 7.68, 10.112], [-3.865, 7.798, 10.206], [0.079, 3.838, 10.265], [-3.889, 11.517, 10.32], [-3.884, 5.782, 11.371], [0.121, 5.86, 11.623], [-0.06, 1.925, 11.698], [-3.811, 9.603, 11.709], [-1.951, 5.266, 12.471], [-5.811, 9.281, 12.94], [-1.916, 2.784, 13.068], [-4.772, 5.534, 13.528], [-3.334, 9.409, 14.138], [-0.726, 6.798, 14.177], [1.828, 4.302, 14.252], [-5.318, 7.609, 14.858], [-0.026, 2.337, 14.887], [-2.576, 4.809, 14.88], [-2.841, 7.318, 15.27], [-0.159, 4.77, 15.466], [-5.313, 10.011, 15.507], [-2.671, 10.061, 16.373], [-0.08, 7.45, 16.425], [2.531, 4.938, 16.452], [-4.002, 6.142, 17.069], [-1.42, 3.558, 17.169], [-6.569, 8.717, 17.179], [-2.071, 8.057, 17.739], [-4.632, 10.639, 17.834], [0.523, 5.469, 17.82], [-2.042, 5.554, 18.466], [-4.572, 8.091, 18.466], [0.546, 2.969, 18.533], [-4.658, 5.461, 19.397], [-7.224, 8.04, 19.483], [-2.084, 2.892, 19.48], [-0.765, 6.807, 20.102], [-3.304, 9.356, 20.097], [1.817, 4.229, 20.149], [-2.695, 4.88, 20.827], [-5.233, 7.437, 20.821], [-0.114, 2.302, 20.876], [-2.716, 7.399, 21.504], [-5.292, 9.938, 21.508], [-0.185, 4.832, 21.503], [-0.109, 7.462, 22.466], [-2.636, 10.026, 22.436], [2.502, 4.859, 22.506], [-3.977, 6.135, 23.145], [-6.553, 8.678, 23.18], [-1.463, 3.589, 23.17], [-2.082, 8.091, 23.833], [-4.572, 10.547, 23.806], [0.507, 5.473, 23.815]]}, "structure_relaxed_in_r2scan": {"lattice_angstrom": [[3.854, 3.854, 0.0], [-7.707, 7.707, 0.0], [-5.061, 1.228, 39.635]], "species": ["Si", "Si", "Si", "Si", "Si", "Si", "Pd", "Pd", "Pd", "Pd", "Pd", "Pd", "Si", "Ga", "Si", "Ga", "P", "P", "P", "P", "Ga", "Ga", "Ga", "Ga", "P", "P", "P", "P", "Ga", "Ga", "Ga", "Ga", "P", "P", "P", "P", "Ga", "Ga", "Ga", "Ga", "P", "P", "P", "P", "Ga", "Ga", "Ga", "Ga", "P", "P", "P", "P", "Ga", "Ga", "Ga", "Ga", "P", "P", "P", "P", "Ga", "Ga", "Ga", "Ga", "P", "P", "P", "P", "Ga", "Ga", "Ga", "Ga", "P", "P", "P", "P", "Ga", "Ga", "Ga", "Ga", "P", "P", "P", "P", "Ga", "Ga", "Ga", "Ga", "Pd", "Pd", "Pd", "Pd", "Pd", "Pd", "Si", "Si", "Si", "Si", "Si", "Si", "Pd", "Pd", "Pd", "Pd", "Pd", "Pd", "Si", "Si", "Si", "Si", "Si", "Si", "Pd", "Pd", "Pd", "Pd", "Pd", "Pd", "Si", "Si", "Si", "Si", "Si", "Si", "Pd", "Pd", "Pd", "Pd", "Pd", "Pd"], "cartesian_positions_angstrom": [[3.106, 4.352, -15.049], [-2.127, 9.428, -15.102], [0.527, 6.812, -14.996], [0.458, 4.228, -14.068], [-4.758, 9.242, -14.04], [-2.15, 6.624, -14.019], [-4.552, 6.781, -13.673], [0.487, 1.818, -13.531], [-1.958, 4.228, -13.437], [2.511, 3.579, -12.861], [-2.622, 8.657, -12.838], [-0.177, 6.314, -12.721], [-4.02, 4.836, -12.228], [-0.283, 3.738, -11.535], [-7.09, 7.939, -11.502], [-4.638, 7.756, -11.33], [0.001, 5.737, -10.308], [-3.821, 9.802, -10.334], [-0.003, 1.899, -10.098], [-3.87, 5.824, -10.19], [1.846, 5.75, -8.854], [-1.875, 5.77, -8.917], [1.972, 2.03, -8.827], [-1.954, 9.575, -8.86], [-1.944, 3.856, -7.521], [-5.756, 7.714, -7.543], [-1.94, 7.672, -7.495], [1.931, 3.886, -7.426], [3.892, 3.866, -6.131], [-0.032, 3.849, -6.128], [-3.856, 3.857, -6.139], [-3.859, 7.701, -6.132], [0.0, 1.927, -4.769], [0.0, 5.781, -4.769], [-3.854, 5.781, -4.769], [-3.854, 9.634, -4.769], [-1.927, 9.634, -3.406], [1.927, 1.927, -3.406], [-1.927, 1.927, -3.406], [-1.927, 5.781, -3.406], [-5.781, 7.708, -2.044], [1.927, 3.854, -2.044], [-1.927, 3.854, -2.044], [-1.927, 7.708, -2.044], [-3.854, 3.854, -0.681], [-3.854, 7.708, -0.681], [3.854, 3.854, -0.681], [0.0, 3.854, -0.681], [-3.854, 5.781, 0.681], [-3.854, 9.634, 0.681], [0.0, 1.927, 0.681], [0.0, 5.781, 0.681], [-1.927, 1.927, 2.044], [-1.927, 5.781, 2.044], [-5.781, 5.781, 2.044], [-5.781, 9.634, 2.044], [-1.927, 3.854, 3.406], [-1.927, 7.708, 3.406], [-5.781, 7.708, 3.406], [1.927, 3.854, 3.406], [3.854, 3.854, 4.769], [0.0, 3.854, 4.769], [0.0, 7.708, 4.769], [-3.854, 7.708, 4.769], [-0.006, 1.931, 6.125], [0.012, 5.786, 6.138], [-3.864, 5.78, 6.132], [-3.868, 9.637, 6.134], [-1.929, 5.78, 7.48], [-5.796, 5.81, 7.499], [-5.801, 9.637, 7.5], [-1.912, 1.943, 7.512], [-1.975, 7.713, 8.82], [1.943, 3.856, 8.863], [-1.892, 3.873, 8.876], [-5.831, 7.735, 8.88], [-0.039, 7.695, 10.126], [-3.892, 7.802, 10.218], [0.063, 3.832, 10.261], [-3.893, 11.539, 10.308], [-3.888, 5.793, 11.42], [0.15, 5.859, 11.596], [-0.067, 1.933, 11.677], [-3.822, 9.629, 11.675], [-1.92, 5.338, 12.489], [-5.814, 9.362, 12.946], [-1.901, 2.66, 13.154], [-4.819, 5.469, 13.556], [-3.398, 9.393, 14.126], [-0.758, 6.828, 14.202], [1.9, 4.207, 14.276], [-5.379, 7.579, 14.853], [0.015, 2.302, 14.991], [-2.477, 4.692, 14.842], [-2.92, 7.236, 15.16], [-0.096, 4.76, 15.466], [-5.288, 9.929, 15.546], [-2.683, 10.017, 16.365], [-0.024, 7.421, 16.433], [2.536, 4.898, 16.495], [-3.945, 6.109, 17.06], [-1.365, 3.542, 17.228], [-6.533, 8.676, 17.235], [-2.033, 8.045, 17.735], [-4.597, 10.601, 17.873], [0.549, 5.473, 17.853], [-2.009, 5.546, 18.464], [-4.514, 8.058, 18.461], [0.587, 2.938, 18.562], [-4.63, 5.43, 19.404], [-7.209, 8.018, 19.528], [-2.064, 2.864, 19.521], [-0.75, 6.795, 20.108], [-3.272, 9.329, 20.116], [1.84, 4.204, 20.18], [-2.672, 4.859, 20.84], [-5.19, 7.406, 20.826], [-0.102, 2.287, 20.916], [-2.694, 7.381, 21.531], [-5.275, 9.893, 21.518], [-0.172, 4.821, 21.516], [-0.078, 7.428, 22.486], [-2.563, 10.001, 22.454], [2.548, 4.818, 22.547], [-3.937, 6.109, 23.171], [-6.536, 8.685, 23.222], [-1.453, 3.609, 23.188], [-2.031, 8.068, 23.841], [-4.483, 10.49, 23.8], [0.567, 5.446, 23.809]]}}], "notes_on_the_results": {"notes": ["the search could add or remove atoms at the chemical potentials given, as if from a reservoir, and the interface energy includes what that gained; had the two crystals been their only source, with pure elements left over, the same cells would give 1.56 J/m², or less if those elements reacted in turn"]}, "run_times": ["structure search with the learned potential PET-MAD, 2 runs (130 to 213 atoms): 729 to 835 s each on 16 vCPUs (AMD EPYC, Intel Xeon).", "r²SCAN relaxation in our DFT code (213 atoms): 636 s on 60 vCPUs (Intel Xeon).", "r²SCAN single point in our DFT code (213 atoms): 667 s on 60 vCPUs (Intel Xeon).", "r²SCAN relaxation in our DFT code (130 atoms): 562 s on 16 vCPUs (Intel Xeon).", "r²SCAN single point in our DFT code (130 atoms): 240 s on 16 vCPUs (AMD EPYC)."]}